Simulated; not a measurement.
{"material": "amorphous Si₀.₉Nb₀.₁O₂.₀₅ on GaN", "family": "amorphous insulators on GaN and silicon carbide", "design": {"channel": "GaN", "host": "Si", "guest": "Nb", "share": 0.1, "nitrogen": 0}, "what": "one periodic stack of amorphous Si₀.₉Nb₀.₁O₂.₀₅ and GaN(0001), with two interfaces", "formula": "Ga120Nb4H18N120O89Si35", "method": "Quenched from the melt with the learned potential PET-MAD, and partly relaxed in r²SCAN with the channel's inner planes held. The barriers use this stack's line-up, HSE06 edges for the channel, and dielectric-dependent PBE0 edges for the vibrating glass. The channel is two mirrored halves, whose backs are capped with hydrogen and face each other across a gap.", "check_against_measurements": {"summary": "Barriers for holes were compared with 18 photoemission values from three groups, mostly of simple oxides on GaN. A change of insulator within one group's values was 0.63 eV off, against 1.03 eV for predicting no change, but among the metal oxides alone it was hardly better than predicting no change. Barriers for electrons failed the same check (1.6 eV off, no better than no change), and oxynitrides, the interface's own dipole and the other properties are unchecked.", "properties": {"barrier for holes": {"bar": "missed, with an error in a change of 0.63 eV, where 0.5 was allowed and predicting no change gives 1.03", "least_change_taken_as_resolved": "0.65 eV"}}, "failed": {"barrier for electrons": "an error in a change of 1.63 eV, against a bar of 0.50 and 1.60 for predicting no change"}}, "known_limit": "Against 12 measured cases on GaN and SiC, ten of this method's conduction edges were within about 0.8 eV, as often high as low. MgO's was about 3 eV too low, and that of an oxide of Al and Ti 1.5 eV too high. So a change in the barrier for electrons between insulators was no better than predicting none.", "caveats": ["By our own rule, a cell is partly crystallised if its cations' strongest Bragg peak is over half a perfect crystal's. Glassy ones have 0.15 to 0.4 of it, and some lie between.", "The hybrid's gaps of these glasses can miss those of real films by about 2 eV either way. Silica's is 9.9 eV against a measured 8.9 (Afanas'ev and Stesmans, 2000), and MgO's barriers on GaN are 2.3 eV for holes and 0.1 for electrons, against a measured 1.2 and 2.8 (Supardan and colleagues, 2019)."], "against_photoemission": "This very pair wasn't compared. In the check's SiO₂ on GaN, the barrier for holes is within 0.1 eV of the median of 2 series of measurements (whose values span 1.2 eV). This design may miss by another amount.", "quench_ps": 13.8, "partly_crystallised": false, "strongest_bragg_peak_of_the_cations": 0.283, "barriers_ev": {"electrons": 2.899, "holes": 2.555}, "r2scan_gap_at_one_k_point_ev": 2.252, "largest_force_left_ev_angstrom": 0.1, "structure_from_learned_potential": {"lattice_angstrom": [[9.567, 5.524, 0.0], [-9.567, 5.524, 0.0], [0.0, 0.0, 47.429]], "sites_fractional": [["Ga", 0.9967, 0.4959, 0.5909], ["Ga", 0.1771, 0.8335, 0.5936], ["Ga", 0.0043, 0.9998, 0.5912], ["Ga", 0.173, 0.3411, 0.5913], ["Ga", 0.3357, 0.669, 0.5902], ["Ga", 0.3329, 0.1701, 0.59], ["Ga", 0.4906, 0.4889, 0.5902], ["Ga", 0.6707, 0.831, 0.5939], ["Ga", 0.4996, 0.9995, 0.5874], ["Ga", 0.6608, 0.3234, 0.5918], ["Ga", 0.8442, 0.6644, 0.5928], ["Ga", 0.8398, 0.1647, 0.5909], ["N", 0.1634, 0.6605, 0.5781], ["N", 0.3365, 0.9999, 0.5765], ["N", 0.1638, 0.1699, 0.5781], ["N", 0.3332, 0.5024, 0.5753], ["N", 0.5072, 0.8369, 0.5783], ["N", 0.5015, 0.3287, 0.5766], ["N", 0.6693, 0.6606, 0.5812], ["N", 0.8367, 0.9963, 0.578], ["N", 0.6708, 0.1623, 0.5782], ["N", 0.8284, 0.4915, 0.5786], ["N", 0.0084, 0.8353, 0.5792], ["N", 0.0011, 0.3345, 0.5772], ["Ga", 0.1661, 0.6657, 0.5369], ["Ga", 0.3329, 0.9995, 0.536], ["Ga", 0.1658, 0.1675, 0.5368], ["Ga", 0.3327, 0.4997, 0.5357], ["Ga", 0.5015, 0.8333, 0.5366], ["Ga", 0.5002, 0.3326, 0.5361], ["Ga", 0.6671, 0.6659, 0.538], ["Ga", 0.8338, 0.9995, 0.537], ["Ga", 0.6679, 0.1668, 0.5365], ["Ga", 0.8325, 0.4986, 0.537], ["Ga", 0.0018, 0.8339, 0.5374], ["Ga", 0.0007, 0.334, 0.5366], ["N", 0.0, 0.5, 0.5233], ["N", 0.1667, 0.8333, 0.5233], ["N", 0.0, 0.0, 0.5233], ["N", 0.1667, 0.3333, 0.5233], ["N", 0.3333, 0.6667, 0.5233], ["N", 0.3333, 0.1667, 0.5233], ["N", 0.5, 0.5, 0.5233], ["N", 0.6667, 0.8333, 0.5233], ["N", 0.5, 0.0, 0.5233], ["N", 0.6667, 0.3333, 0.5233], ["N", 0.8333, 0.6667, 0.5233], ["N", 0.8333, 0.1667, 0.5233], ["Ga", 0.0, 0.5, 0.482], ["Ga", 0.1667, 0.8333, 0.482], ["Ga", 0.0, 0.0, 0.482], ["Ga", 0.1667, 0.3333, 0.482], ["Ga", 0.3333, 0.6667, 0.482], ["Ga", 0.3333, 0.1667, 0.482], ["Ga", 0.5, 0.5, 0.482], ["Ga", 0.6667, 0.8333, 0.482], ["Ga", 0.5, 0.0, 0.482], ["Ga", 0.6667, 0.3333, 0.482], ["Ga", 0.8333, 0.6667, 0.482], ["Ga", 0.8333, 0.1667, 0.482], ["N", 0.1667, 0.6667, 0.4686], ["N", 0.3333, 1.0, 0.4686], ["N", 0.1667, 0.1667, 0.4686], ["N", 0.3333, 0.5, 0.4686], ["N", 0.5, 0.8333, 0.4686], ["N", 0.5, 0.3333, 0.4686], ["N", 0.6667, 0.6667, 0.4686], ["N", 0.8333, 1.0, 0.4686], ["N", 0.6667, 0.1667, 0.4686], ["N", 0.8333, 0.5, 0.4686], ["N", 0.0, 0.8333, 0.4686], ["N", 1.0, 0.3333, 0.4686], ["Ga", 0.1667, 0.6667, 0.4273], ["Ga", 0.3333, 1.0, 0.4273], ["Ga", 0.1667, 0.1667, 0.4273], ["Ga", 0.3333, 0.5, 0.4273], ["Ga", 0.5, 0.8333, 0.4273], ["Ga", 0.5, 0.3333, 0.4273], ["Ga", 0.6667, 0.6667, 0.4273], ["Ga", 0.8333, 1.0, 0.4273], ["Ga", 0.6667, 0.1667, 0.4273], ["Ga", 0.8333, 0.5, 0.4273], ["Ga", 0.0, 0.8333, 0.4273], ["Ga", 1.0, 0.3333, 0.4273], ["N", 0.0, 0.5, 0.4138], ["N", 0.1667, 0.8333, 0.4138], ["N", 0.0, 0.0, 0.4138], ["N", 0.1667, 0.3333, 0.4138], ["N", 0.3333, 0.6667, 0.4138], ["N", 0.3333, 0.1667, 0.4138], ["N", 0.5, 0.5, 0.4138], ["N", 0.6667, 0.8333, 0.4138], ["N", 0.5, 0.0, 0.4138], ["N", 0.6667, 0.3333, 0.4138], ["N", 0.8333, 0.6667, 0.4138], ["N", 0.8333, 0.1667, 0.4138], ["Ga", 0.0, 0.5, 0.3725], ["Ga", 0.1667, 0.8333, 0.3725], ["Ga", 0.0, 0.0, 0.3725], ["Ga", 0.1667, 0.3333, 0.3725], ["Ga", 0.3333, 0.6667, 0.3725], ["Ga", 0.3333, 0.1667, 0.3725], ["Ga", 0.5, 0.5, 0.3725], ["Ga", 0.6667, 0.8333, 0.3725], ["Ga", 0.5, 0.0, 0.3725], ["Ga", 0.6667, 0.3333, 0.3725], ["Ga", 0.8333, 0.6667, 0.3725], ["Ga", 0.8333, 0.1667, 0.3725], ["N", 0.1667, 0.6667, 0.359], ["N", 0.3333, 1.0, 0.359], ["N", 0.1667, 0.1667, 0.359], ["N", 0.3333, 0.5, 0.359], ["N", 0.5, 0.8333, 0.359], ["N", 0.5, 0.3333, 0.359], ["N", 0.6667, 0.6667, 0.359], ["N", 0.8333, 1.0, 0.359], ["N", 0.6667, 0.1667, 0.359], ["N", 0.8333, 0.5, 0.359], ["N", 0.0, 0.8333, 0.359], ["N", 1.0, 0.3333, 0.359], ["H", 0.3333, 1.0, 0.3375], ["H", 0.1667, 0.1667, 0.3375], ["H", 0.3333, 0.5, 0.3375], ["H", 0.5, 0.8333, 0.3375], ["H", 0.6667, 0.6667, 0.3375], ["H", 0.6667, 0.1667, 0.3375], ["H", 0.8333, 0.5, 0.3375], ["H", 0.0, 0.8333, 0.3375], ["H", 1.0, 0.3333, 0.3375], ["Ga", 0.9984, 0.5049, 0.0029], ["Ga", 0.1658, 0.8385, 0.0009], ["Ga", 0.9993, 0.0046, 0.9997], ["Ga", 0.1624, 0.3379, 0.0043], ["Ga", 0.331, 0.6747, 0.9999], ["Ga", 0.332, 0.1747, 0.0026], ["Ga", 0.5024, 0.5088, 0.0021], ["Ga", 0.6663, 0.8415, 0.9979], ["Ga", 0.5002, 0.0051, 0.0007], ["Ga", 0.6602, 0.3324, 0.9991], ["Ga", 0.8362, 0.6697, 0.9964], ["Ga", 0.8377, 0.1726, 0.9989], ["N", 0.1656, 0.6726, 0.0148], ["N", 0.335, 0.0083, 0.0139], ["N", 0.163, 0.1702, 0.0151], ["N", 0.3324, 0.5077, 0.0139], ["N", 0.5005, 0.839, 0.0136], ["N", 0.5003, 0.3407, 0.0147], ["N", 0.672, 0.6761, 0.0117], ["N", 0.8326, 0.0045, 0.0129], ["N", 0.6683, 0.1693, 0.0126], ["N", 0.8262, 0.5006, 0.0126], ["N", 0.9979, 0.8361, 0.0127], ["N", 0.9974, 0.3365, 0.0159], ["Ga", 0.1672, 0.6675, 0.0552], ["Ga", 0.3337, 0.0007, 0.055], ["Ga", 0.1655, 0.1661, 0.0556], ["Ga", 0.3336, 0.5018, 0.0551], ["Ga", 0.5007, 0.8341, 0.0545], ["Ga", 0.5007, 0.3344, 0.0552], ["Ga", 0.6691, 0.6693, 0.0537], ["Ga", 0.8331, 0.0007, 0.054], ["Ga", 0.6676, 0.1671, 0.0542], ["Ga", 0.8315, 0.5003, 0.0541], ["Ga", 0.9992, 0.8332, 0.054], ["Ga", 0.9988, 0.333, 0.0559], ["N", 0.0, 0.5, 0.0683], ["N", 0.1667, 0.8333, 0.0683], ["N", 0.0, 0.0, 0.0683], ["N", 0.1667, 0.3333, 0.0683], ["N", 0.3333, 0.6667, 0.0683], ["N", 0.3333, 0.1667, 0.0683], ["N", 0.5, 0.5, 0.0683], ["N", 0.6667, 0.8333, 0.0683], ["N", 0.5, 0.0, 0.0683], ["N", 0.6667, 0.3333, 0.0683], ["N", 0.8333, 0.6667, 0.0683], ["N", 0.8333, 0.1667, 0.0683], ["Ga", 0.0, 0.5, 0.1095], ["Ga", 0.1667, 0.8333, 0.1095], ["Ga", 0.0, 0.0, 0.1095], ["Ga", 0.1667, 0.3333, 0.1095], ["Ga", 0.3333, 0.6667, 0.1095], ["Ga", 0.3333, 0.1667, 0.1095], ["Ga", 0.5, 0.5, 0.1095], ["Ga", 0.6667, 0.8333, 0.1095], ["Ga", 0.5, 0.0, 0.1095], ["Ga", 0.6667, 0.3333, 0.1095], ["Ga", 0.8333, 0.6667, 0.1095], ["Ga", 0.8333, 0.1667, 0.1095], ["N", 0.1667, 0.6667, 0.123], ["N", 0.3333, 1.0, 0.123], ["N", 0.1667, 0.1667, 0.123], ["N", 0.3333, 0.5, 0.123], ["N", 0.5, 0.8333, 0.123], ["N", 0.5, 0.3333, 0.123], ["N", 0.6667, 0.6667, 0.123], ["N", 0.8333, 1.0, 0.123], ["N", 0.6667, 0.1667, 0.123], ["N", 0.8333, 0.5, 0.123], ["N", 0.0, 0.8333, 0.123], ["N", 1.0, 0.3333, 0.123], ["Ga", 0.1667, 0.6667, 0.1643], ["Ga", 0.3333, 1.0, 0.1643], ["Ga", 0.1667, 0.1667, 0.1643], ["Ga", 0.3333, 0.5, 0.1643], ["Ga", 0.5, 0.8333, 0.1643], ["Ga", 0.5, 0.3333, 0.1643], ["Ga", 0.6667, 0.6667, 0.1643], ["Ga", 0.8333, 1.0, 0.1643], ["Ga", 0.6667, 0.1667, 0.1643], ["Ga", 0.8333, 0.5, 0.1643], ["Ga", 0.0, 0.8333, 0.1643], ["Ga", 1.0, 0.3333, 0.1643], ["N", 0.0, 0.5, 0.1778], ["N", 0.1667, 0.8333, 0.1778], ["N", 0.0, 0.0, 0.1778], ["N", 0.1667, 0.3333, 0.1778], ["N", 0.3333, 0.6667, 0.1778], ["N", 0.3333, 0.1667, 0.1778], ["N", 0.5, 0.5, 0.1778], ["N", 0.6667, 0.8333, 0.1778], ["N", 0.5, 0.0, 0.1778], ["N", 0.6667, 0.3333, 0.1778], ["N", 0.8333, 0.6667, 0.1778], ["N", 0.8333, 0.1667, 0.1778], ["Ga", 0.0, 0.5, 0.219], ["Ga", 0.1667, 0.8333, 0.219], ["Ga", 0.0, 0.0, 0.219], ["Ga", 0.1667, 0.3333, 0.219], ["Ga", 0.3333, 0.6667, 0.219], ["Ga", 0.3333, 0.1667, 0.219], ["Ga", 0.5, 0.5, 0.219], ["Ga", 0.6667, 0.8333, 0.219], ["Ga", 0.5, 0.0, 0.219], ["Ga", 0.6667, 0.3333, 0.219], ["Ga", 0.8333, 0.6667, 0.219], ["Ga", 0.8333, 0.1667, 0.219], ["N", 0.1667, 0.6667, 0.2325], ["N", 0.3333, 1.0, 0.2325], ["N", 0.1667, 0.1667, 0.2325], ["N", 0.3333, 0.5, 0.2325], ["N", 0.5, 0.8333, 0.2325], ["N", 0.5, 0.3333, 0.2325], ["N", 0.6667, 0.6667, 0.2325], ["N", 0.8333, 1.0, 0.2325], ["N", 0.6667, 0.1667, 0.2325], ["N", 0.8333, 0.5, 0.2325], ["N", 0.0, 0.8333, 0.2325], ["N", 1.0, 0.3333, 0.2325], ["H", 0.3333, 1.0, 0.254], ["H", 0.1667, 0.1667, 0.254], ["H", 0.3333, 0.5, 0.254], ["H", 0.5, 0.8333, 0.254], ["H", 0.6667, 0.6667, 0.254], ["H", 0.6667, 0.1667, 0.254], ["H", 0.8333, 0.5, 0.254], ["H", 0.0, 0.8333, 0.254], ["H", 1.0, 0.3333, 0.254], ["O", 0.1236, 0.1248, 0.9121], ["Si", 0.6995, 0.2763, 0.8882], ["O", 0.4674, 0.0205, 0.6468], ["Si", 0.5952, 0.9147, 0.7976], ["Si", 0.5253, 0.3945, 0.8611], ["Nb", 0.2925, 0.1637, 0.8935], ["Si", 0.0036, 0.5445, 0.7105], ["O", 0.4012, 0.065, 0.7662], ["O", 0.7567, 0.5092, 0.664], ["O", 0.2012, 0.9302, 0.6666], ["Si", 0.4365, 0.8743, 0.8925], ["O", 0.636, 0.2792, 0.7836], ["O", 0.3428, 0.7227, 0.9625], ["O", 0.3581, 0.283, 0.8606], ["O", 0.6278, 0.7173, 0.9163], ["Si", 0.9421, 0.1501, 0.6977], ["Si", 0.9991, 0.3224, 0.644], ["Si", 0.6792, 0.8751, 0.9274], ["O", 0.7455, 0.7911, 0.8651], ["O", 0.0125, 0.0286, 0.9622], ["O", 0.4118, 0.2972, 0.7916], ["O", 0.6604, 0.8784, 0.9606], ["O", 0.0456, 0.1337, 0.7194], ["Si", 0.3656, 0.3912, 0.7734], ["O", 0.1756, 0.788, 0.8449], ["O", 0.0069, 0.288, 0.6769], ["O", 0.0164, 0.6318, 0.9183], ["O", 0.8484, 0.4114, 0.8896], ["O", 0.2809, 0.5559, 0.6726], ["O", 0.1528, 0.3837, 0.6291], ["Si", 0.5572, 0.0777, 0.8463], ["O", 0.3925, 0.4079, 0.6928], ["O", 0.764, 0.6607, 0.8113], ["Nb", 0.3248, 0.3655, 0.9474], ["Si", 0.3018, 0.6649, 0.7021], ["O", 0.7036, 0.1906, 0.8607], ["O", 0.0011, 0.8598, 0.9207], ["O", 0.456, 0.7694, 0.7902], ["O", 0.4353, 0.6461, 0.7143], ["O", 0.0405, 0.3981, 0.9183], ["O", 0.5942, 0.2809, 0.9628], ["Si", 0.569, 0.1386, 0.7637], ["Si", 0.5333, 0.1583, 0.9402], ["O", 0.0071, 0.9783, 0.6358], ["Si", 0.3208, 0.8446, 0.9498], ["O", 0.9552, 0.4483, 0.6363], ["O", 0.5982, 0.412, 0.8307], ["O", 0.4642, 0.2264, 0.6749], ["Si", 0.1568, 0.9219, 0.8394], ["O", 0.1858, 0.8181, 0.7744], ["Nb", 0.3832, 0.5211, 0.6477], ["O", 0.621, 0.0325, 0.7743], ["O", 0.4205, 0.6629, 0.6232], ["O", 0.8695, 0.0161, 0.6774], ["O", 0.5581, 0.5423, 0.873], ["O", 0.3391, 0.7946, 0.6789], ["O", 0.1937, 0.8549, 0.963], ["O", 0.141, 0.0231, 0.7604], ["O", 0.3615, 0.3586, 0.9106], ["Si", 0.2239, 0.6761, 0.8538], ["Si", 0.009, 0.362, 0.9515], ["O", 0.2148, 0.288, 0.7593], ["O", 0.7316, 0.8983, 0.8016], ["Si", 0.7433, 0.2394, 0.7097], ["O", 0.3844, 0.3854, 0.6216], ["O", 0.3962, 0.13, 0.9211], ["O", 0.8503, 0.6609, 0.9581], ["Si", 0.7049, 0.6162, 0.6748], ["O", 0.9397, 0.6673, 0.626], ["Si", 0.3141, 0.6207, 0.7953], ["Si", 0.1696, 0.1516, 0.74], ["Si", 0.6839, 0.671, 0.8896], ["Si", 0.3139, 0.8818, 0.6554], ["O", 0.7321, 0.8695, 0.6304], ["O", 0.8824, 0.1844, 0.6284], ["O", 0.3194, 0.8461, 0.916], ["O", 0.1418, 0.5311, 0.7116], ["O", 0.471, 0.0054, 0.9587], ["O", 0.7939, 0.6291, 0.902], ["Si", 0.1695, 0.0385, 0.6496], ["Si", 0.1792, 0.7039, 0.7524], ["O", 0.0104, 0.6183, 0.6798], ["O", 0.5807, 0.3198, 0.8831], ["O", 0.1963, 0.5921, 0.7721], ["O", 0.0007, 0.8944, 0.8346], ["O", 0.3028, 0.7672, 0.7295], ["O", 0.5806, 0.9143, 0.9081], ["Si", 0.0062, 0.5036, 0.9002], ["O", 0.3561, 0.5004, 0.794], ["O", 0.5727, 0.9641, 0.8284], ["O", 0.8787, 0.2152, 0.9612], ["O", 0.6231, 0.2778, 0.6287], ["O", 0.1559, 0.3614, 0.9629], ["O", 0.6859, 0.2053, 0.6777], ["O", 0.6541, 0.1876, 0.9174], ["O", 0.3698, 0.7421, 0.8715], ["Si", 0.4866, 0.5342, 0.7165], ["O", 0.8426, 0.9766, 0.9184], ["O", 0.2107, 0.0129, 0.8684], ["O", 0.3139, 0.2163, 0.9653], ["O", 0.8536, 0.4042, 0.7127], ["O", 0.0245, 0.642, 0.7376], ["O", 0.2551, 0.8026, 0.6255], ["O", 0.5762, 0.5988, 0.6559], ["Si", 0.5624, 0.1852, 0.6564], ["O", 0.2484, 0.61, 0.826], ["Si", 0.5363, 0.288, 0.8077], ["Si", 0.3435, 0.2424, 0.6896], ["Si", 0.2423, 0.9811, 0.7778], ["O", 0.8239, 0.1546, 0.7166], ["O", 0.8344, 0.7726, 0.6699], ["Si", 0.9145, 0.6931, 0.9267], ["O", 0.2637, 0.0768, 0.6225], ["O", 0.4775, 0.5118, 0.9633], ["O", 0.2044, 0.1716, 0.6694], ["O", 0.6161, 0.1882, 0.7317], ["O", 0.4727, 0.4706, 0.7476], ["O", 0.2355, 0.0057, 0.8112], ["O", 0.1051, 0.5556, 0.8729], ["Nb", 0.808, 0.8151, 0.8269], ["Si", 0.8503, 0.9076, 0.6533], ["O", 0.3003, 0.1738, 0.7203], ["Si", 0.9148, 0.5633, 0.652], ["Si", 0.9908, 0.9955, 0.9294], ["O", 0.491, 0.1499, 0.8271], ["O", 0.4555, 0.0034, 0.8729], ["O", 0.6483, 0.5913, 0.707], ["O", 0.0103, 0.4937, 0.9654]]}, "structure_after_r2scan": {"lattice_angstrom": [[9.567, 5.524, 0.0], [-9.567, 5.524, 0.0], [0.0, 0.0, 47.429]], "sites_fractional": [["Ga", 0.9973, 0.4947, 0.5908], ["Ga", 0.1785, 0.8334, 0.5938], ["Ga", 0.0041, 0.9971, 0.5913], ["Ga", 0.174, 0.3391, 0.5915], ["Ga", 0.3355, 0.6673, 0.5907], ["Ga", 0.3329, 0.1696, 0.591], ["Ga", 0.4901, 0.4868, 0.5902], ["Ga", 0.6703, 0.8283, 0.5939], ["Ga", 0.5006, 0.9984, 0.5879], ["Ga", 0.6607, 0.3209, 0.5919], ["Ga", 0.8444, 0.6617, 0.593], ["Ga", 0.8401, 0.1627, 0.5909], ["N", 0.1639, 0.6597, 0.5781], ["N", 0.338, 0.9992, 0.5767], ["N", 0.1635, 0.1676, 0.5782], ["N", 0.3332, 0.5013, 0.5753], ["N", 0.507, 0.8346, 0.5786], ["N", 0.5017, 0.3267, 0.5766], ["N", 0.6694, 0.6584, 0.5811], ["N", 0.8368, 0.9942, 0.5781], ["N", 0.6717, 0.1608, 0.5781], ["N", 0.8284, 0.4892, 0.5786], ["N", 0.008, 0.8326, 0.5793], ["N", 0.0018, 0.3331, 0.5774], ["Ga", 0.1662, 0.6656, 0.537], ["Ga", 0.3333, 0.9997, 0.5363], ["Ga", 0.1658, 0.1673, 0.5369], ["Ga", 0.3326, 0.4997, 0.5358], ["Ga", 0.5013, 0.8332, 0.5368], ["Ga", 0.5, 0.3322, 0.5363], ["Ga", 0.6671, 0.6654, 0.5381], ["Ga", 0.8339, 0.9993, 0.5371], ["Ga", 0.6678, 0.1665, 0.5366], ["Ga", 0.8324, 0.4983, 0.5371], ["Ga", 0.0017, 0.8336, 0.5375], ["Ga", 0.0009, 0.3339, 0.5367], ["N", 0.0, 0.5, 0.5233], ["N", 0.1667, 0.8333, 0.5233], ["N", 0.0, 0.0, 0.5233], ["N", 0.1667, 0.3333, 0.5233], ["N", 0.3333, 0.6667, 0.5233], ["N", 0.3333, 0.1667, 0.5233], ["N", 0.5, 0.5, 0.5233], ["N", 0.6667, 0.8333, 0.5233], ["N", 0.5, 0.0, 0.5233], ["N", 0.6667, 0.3333, 0.5233], ["N", 0.8333, 0.6667, 0.5233], ["N", 0.8333, 0.1667, 0.5233], ["Ga", 0.0, 0.5, 0.482], ["Ga", 0.1667, 0.8333, 0.482], ["Ga", 0.0, 0.0, 0.482], ["Ga", 0.1667, 0.3333, 0.482], ["Ga", 0.3333, 0.6667, 0.482], ["Ga", 0.3333, 0.1667, 0.482], ["Ga", 0.5, 0.5, 0.482], ["Ga", 0.6667, 0.8333, 0.482], ["Ga", 0.5, 0.0, 0.482], ["Ga", 0.6667, 0.3333, 0.482], ["Ga", 0.8333, 0.6667, 0.482], ["Ga", 0.8333, 0.1667, 0.482], ["N", 0.1667, 0.6667, 0.4686], ["N", 0.3333, 1.0, 0.4686], ["N", 0.1667, 0.1667, 0.4686], ["N", 0.3333, 0.5, 0.4686], ["N", 0.5, 0.8333, 0.4686], ["N", 0.5, 0.3333, 0.4686], ["N", 0.6667, 0.6667, 0.4686], ["N", 0.8333, 1.0, 0.4686], ["N", 0.6667, 0.1667, 0.4686], ["N", 0.8333, 0.5, 0.4686], ["N", 0.0, 0.8333, 0.4686], ["N", 1.0, 0.3333, 0.4686], ["Ga", 0.1667, 0.6667, 0.4273], ["Ga", 0.3333, 1.0, 0.4273], ["Ga", 0.1667, 0.1667, 0.4273], ["Ga", 0.3333, 0.5, 0.4273], ["Ga", 0.5, 0.8333, 0.4273], ["Ga", 0.5, 0.3333, 0.4273], ["Ga", 0.6667, 0.6667, 0.4273], ["Ga", 0.8333, 1.0, 0.4273], ["Ga", 0.6667, 0.1667, 0.4273], ["Ga", 0.8333, 0.5, 0.4273], ["Ga", 0.0, 0.8333, 0.4273], ["Ga", 1.0, 0.3333, 0.4273], ["N", 0.0, 0.5, 0.4138], ["N", 0.1667, 0.8333, 0.4138], ["N", 0.0, 0.0, 0.4138], ["N", 0.1667, 0.3333, 0.4138], ["N", 0.3333, 0.6667, 0.4138], ["N", 0.3333, 0.1667, 0.4138], ["N", 0.5, 0.5, 0.4138], ["N", 0.6667, 0.8333, 0.4138], ["N", 0.5, 0.0, 0.4138], ["N", 0.6667, 0.3333, 0.4138], ["N", 0.8333, 0.6667, 0.4138], ["N", 0.8333, 0.1667, 0.4138], ["Ga", 0.0, 0.5, 0.3725], ["Ga", 0.1667, 0.8333, 0.3725], ["Ga", 0.0, 0.0, 0.3725], ["Ga", 0.1667, 0.3333, 0.3725], ["Ga", 0.3333, 0.6667, 0.3725], ["Ga", 0.3333, 0.1667, 0.3725], ["Ga", 0.5, 0.5, 0.3725], ["Ga", 0.6667, 0.8333, 0.3725], ["Ga", 0.5, 0.0, 0.3725], ["Ga", 0.6667, 0.3333, 0.3725], ["Ga", 0.8333, 0.6667, 0.3725], ["Ga", 0.8333, 0.1667, 0.3725], ["N", 0.1667, 0.6667, 0.359], ["N", 0.3333, 1.0, 0.359], ["N", 0.1667, 0.1667, 0.359], ["N", 0.3333, 0.5, 0.359], ["N", 0.5, 0.8333, 0.359], ["N", 0.5, 0.3333, 0.359], ["N", 0.6667, 0.6667, 0.359], ["N", 0.8333, 1.0, 0.359], ["N", 0.6667, 0.1667, 0.359], ["N", 0.8333, 0.5, 0.359], ["N", 0.0, 0.8333, 0.359], ["N", 1.0, 0.3333, 0.359], ["H", 0.3333, 1.0, 0.3375], ["H", 0.1667, 0.1667, 0.3375], ["H", 0.3333, 0.5, 0.3375], ["H", 0.5, 0.8333, 0.3375], ["H", 0.6667, 0.6667, 0.3375], ["H", 0.6667, 0.1667, 0.3375], ["H", 0.8333, 0.5, 0.3375], ["H", 0.0, 0.8333, 0.3375], ["H", 1.0, 0.3333, 0.3375], ["Ga", 0.9979, 0.5034, 0.0027], ["Ga", 0.1649, 0.8367, 0.0007], ["Ga", 0.9985, 0.0028, 0.9995], ["Ga", 0.1619, 0.3365, 0.0041], ["Ga", 0.3305, 0.6729, 0.0], ["Ga", 0.3314, 0.1731, 0.0023], ["Ga", 0.5015, 0.507, 0.0017], ["Ga", 0.6657, 0.8397, 0.9979], ["Ga", 0.4994, 0.0032, 0.0005], ["Ga", 0.6588, 0.33, 0.9988], ["Ga", 0.8351, 0.6676, 0.9963], ["Ga", 0.8367, 0.1708, 0.9991], ["N", 0.165, 0.671, 0.0148], ["N", 0.3345, 0.0068, 0.0137], ["N", 0.1625, 0.1689, 0.0148], ["N", 0.332, 0.5061, 0.0138], ["N", 0.5002, 0.8379, 0.0135], ["N", 0.4997, 0.3394, 0.0144], ["N", 0.671, 0.6742, 0.0116], ["N", 0.8321, 0.0029, 0.0129], ["N", 0.6673, 0.1676, 0.0126], ["N", 0.8254, 0.4986, 0.0125], ["N", 0.9972, 0.8344, 0.0126], ["N", 0.9972, 0.3352, 0.0158], ["Ga", 0.1669, 0.6674, 0.0552], ["Ga", 0.3336, 0.0005, 0.0549], ["Ga", 0.1654, 0.1661, 0.0554], ["Ga", 0.3335, 0.5016, 0.0551], ["Ga", 0.5007, 0.8341, 0.0545], ["Ga", 0.5006, 0.3343, 0.0551], ["Ga", 0.6688, 0.669, 0.0536], ["Ga", 0.833, 0.0005, 0.054], ["Ga", 0.6673, 0.1669, 0.0542], ["Ga", 0.8313, 0.5, 0.054], ["Ga", 0.999, 0.8329, 0.054], ["Ga", 0.9988, 0.333, 0.0559], ["N", 0.0, 0.5, 0.0683], ["N", 0.1667, 0.8333, 0.0683], ["N", 0.0, 0.0, 0.0683], ["N", 0.1667, 0.3333, 0.0683], ["N", 0.3333, 0.6667, 0.0683], ["N", 0.3333, 0.1667, 0.0683], ["N", 0.5, 0.5, 0.0683], ["N", 0.6667, 0.8333, 0.0683], ["N", 0.5, 0.0, 0.0683], ["N", 0.6667, 0.3333, 0.0683], ["N", 0.8333, 0.6667, 0.0683], ["N", 0.8333, 0.1667, 0.0683], ["Ga", 0.0, 0.5, 0.1095], ["Ga", 0.1667, 0.8333, 0.1095], ["Ga", 0.0, 0.0, 0.1095], ["Ga", 0.1667, 0.3333, 0.1095], ["Ga", 0.3333, 0.6667, 0.1095], ["Ga", 0.3333, 0.1667, 0.1095], ["Ga", 0.5, 0.5, 0.1095], ["Ga", 0.6667, 0.8333, 0.1095], ["Ga", 0.5, 0.0, 0.1095], ["Ga", 0.6667, 0.3333, 0.1095], ["Ga", 0.8333, 0.6667, 0.1095], ["Ga", 0.8333, 0.1667, 0.1095], ["N", 0.1667, 0.6667, 0.123], ["N", 0.3333, 1.0, 0.123], ["N", 0.1667, 0.1667, 0.123], ["N", 0.3333, 0.5, 0.123], ["N", 0.5, 0.8333, 0.123], ["N", 0.5, 0.3333, 0.123], ["N", 0.6667, 0.6667, 0.123], ["N", 0.8333, 1.0, 0.123], ["N", 0.6667, 0.1667, 0.123], ["N", 0.8333, 0.5, 0.123], ["N", 0.0, 0.8333, 0.123], ["N", 1.0, 0.3333, 0.123], ["Ga", 0.1667, 0.6667, 0.1643], ["Ga", 0.3333, 1.0, 0.1643], ["Ga", 0.1667, 0.1667, 0.1643], ["Ga", 0.3333, 0.5, 0.1643], ["Ga", 0.5, 0.8333, 0.1643], ["Ga", 0.5, 0.3333, 0.1643], ["Ga", 0.6667, 0.6667, 0.1643], ["Ga", 0.8333, 1.0, 0.1643], ["Ga", 0.6667, 0.1667, 0.1643], ["Ga", 0.8333, 0.5, 0.1643], ["Ga", 0.0, 0.8333, 0.1643], ["Ga", 1.0, 0.3333, 0.1643], ["N", 0.0, 0.5, 0.1778], ["N", 0.1667, 0.8333, 0.1778], ["N", 0.0, 0.0, 0.1778], ["N", 0.1667, 0.3333, 0.1778], ["N", 0.3333, 0.6667, 0.1778], ["N", 0.3333, 0.1667, 0.1778], ["N", 0.5, 0.5, 0.1778], ["N", 0.6667, 0.8333, 0.1778], ["N", 0.5, 0.0, 0.1778], ["N", 0.6667, 0.3333, 0.1778], ["N", 0.8333, 0.6667, 0.1778], ["N", 0.8333, 0.1667, 0.1778], ["Ga", 0.0, 0.5, 0.219], ["Ga", 0.1667, 0.8333, 0.219], ["Ga", 0.0, 0.0, 0.219], ["Ga", 0.1667, 0.3333, 0.219], ["Ga", 0.3333, 0.6667, 0.219], ["Ga", 0.3333, 0.1667, 0.219], ["Ga", 0.5, 0.5, 0.219], ["Ga", 0.6667, 0.8333, 0.219], ["Ga", 0.5, 0.0, 0.219], ["Ga", 0.6667, 0.3333, 0.219], ["Ga", 0.8333, 0.6667, 0.219], ["Ga", 0.8333, 0.1667, 0.219], ["N", 0.1667, 0.6667, 0.2325], ["N", 0.3333, 1.0, 0.2325], ["N", 0.1667, 0.1667, 0.2325], ["N", 0.3333, 0.5, 0.2325], ["N", 0.5, 0.8333, 0.2325], ["N", 0.5, 0.3333, 0.2325], ["N", 0.6667, 0.6667, 0.2325], ["N", 0.8333, 1.0, 0.2325], ["N", 0.6667, 0.1667, 0.2325], ["N", 0.8333, 0.5, 0.2325], ["N", 0.0, 0.8333, 0.2325], ["N", 1.0, 0.3333, 0.2325], ["H", 0.3333, 1.0, 0.254], ["H", 0.1667, 0.1667, 0.254], ["H", 0.3333, 0.5, 0.254], ["H", 0.5, 0.8333, 0.254], ["H", 0.6667, 0.6667, 0.254], ["H", 0.6667, 0.1667, 0.254], ["H", 0.8333, 0.5, 0.254], ["H", 0.0, 0.8333, 0.254], ["H", 1.0, 0.3333, 0.254], ["O", 0.1186, 0.1151, 0.9115], ["Si", 0.6959, 0.266, 0.8879], ["O", 0.4639, 0.0121, 0.6473], ["Si", 0.5925, 0.9052, 0.7975], ["Si", 0.5209, 0.383, 0.861], ["Nb", 0.2867, 0.1521, 0.8931], ["Si", 0.9997, 0.5356, 0.7109], ["O", 0.3958, 0.0555, 0.7658], ["O", 0.7534, 0.499, 0.6642], ["O", 0.1985, 0.9221, 0.667], ["Si", 0.4328, 0.8643, 0.8926], ["O", 0.6322, 0.2684, 0.7834], ["O", 0.3397, 0.7156, 0.9625], ["O", 0.3538, 0.2708, 0.8603], ["O", 0.6212, 0.7089, 0.9154], ["Si", 0.9372, 0.1398, 0.6979], ["Si", 0.9955, 0.3151, 0.6445], ["Si", 0.6752, 0.8662, 0.927], ["O", 0.7419, 0.7814, 0.8644], ["O", 0.0087, 0.0195, 0.9618], ["O", 0.409, 0.2863, 0.7916], ["O", 0.6573, 0.8676, 0.9604], ["O", 0.0402, 0.1216, 0.7194], ["Si", 0.3619, 0.3789, 0.7734], ["O", 0.1824, 0.7811, 0.8442], ["O", 0.0036, 0.2775, 0.6771], ["O", 0.0091, 0.6211, 0.9181], ["O", 0.8449, 0.4019, 0.8885], ["O", 0.2765, 0.5464, 0.6726], ["O", 0.1494, 0.3768, 0.6295], ["Si", 0.5525, 0.0651, 0.8462], ["O", 0.3865, 0.398, 0.6925], ["O", 0.7399, 0.645, 0.8107], ["Nb", 0.3224, 0.3598, 0.9468], ["Si", 0.2969, 0.6548, 0.7024], ["O", 0.6984, 0.1771, 0.8609], ["O", 0.9963, 0.8502, 0.9205], ["O", 0.4534, 0.7591, 0.7902], ["O", 0.4302, 0.6351, 0.7143], ["O", 0.0354, 0.3897, 0.9182], ["O", 0.5897, 0.272, 0.9628], ["Si", 0.5637, 0.1281, 0.7635], ["Si", 0.5292, 0.1504, 0.9399], ["O", 0.0016, 0.9681, 0.6364], ["Si", 0.3181, 0.8376, 0.9497], ["O", 0.9524, 0.4411, 0.6374], ["O", 0.5957, 0.3988, 0.8309], ["O", 0.4612, 0.2185, 0.6751], ["Si", 0.1532, 0.9088, 0.8389], ["O", 0.1834, 0.8078, 0.7751], ["Nb", 0.3762, 0.5091, 0.6477], ["O", 0.6147, 0.0214, 0.774], ["O", 0.4163, 0.6536, 0.6236], ["O", 0.8632, 0.0057, 0.6777], ["O", 0.5527, 0.5308, 0.8727], ["O", 0.3355, 0.7846, 0.679], ["O", 0.191, 0.848, 0.9628], ["O", 0.1353, 0.0099, 0.7601], ["O", 0.3592, 0.347, 0.9103], ["Si", 0.225, 0.6662, 0.8538], ["Si", 0.0067, 0.3564, 0.9515], ["O", 0.2104, 0.2755, 0.7595], ["O", 0.732, 0.894, 0.8012], ["Si", 0.7391, 0.2302, 0.7098], ["O", 0.3757, 0.3747, 0.6204], ["O", 0.3912, 0.1189, 0.9209], ["O", 0.8453, 0.6531, 0.9581], ["Si", 0.6987, 0.6044, 0.6745], ["O", 0.9361, 0.6593, 0.6263], ["Si", 0.3128, 0.6098, 0.7955], ["Si", 0.1646, 0.1396, 0.74], ["Si", 0.6781, 0.6612, 0.8889], ["Si", 0.3109, 0.8731, 0.6558], ["O", 0.728, 0.8613, 0.6305], ["O", 0.8794, 0.1786, 0.6284], ["O", 0.3151, 0.8355, 0.9159], ["O", 0.1367, 0.5199, 0.7114], ["O", 0.4683, 0.998, 0.9585], ["O", 0.7871, 0.6195, 0.902], ["Si", 0.164, 0.0275, 0.6497], ["Si", 0.1755, 0.6932, 0.7531], ["O", 0.007, 0.6128, 0.6805], ["O", 0.5764, 0.3087, 0.883], ["O", 0.1943, 0.5817, 0.7725], ["O", 0.9928, 0.8649, 0.8331], ["O", 0.2969, 0.756, 0.7296], ["O", 0.5776, 0.9086, 0.9083], ["Si", 0.0014, 0.4947, 0.8998], ["O", 0.3546, 0.4898, 0.7937], ["O", 0.5677, 0.9512, 0.8284], ["O", 0.8757, 0.2105, 0.9614], ["O", 0.614, 0.2666, 0.6283], ["O", 0.1529, 0.3549, 0.9628], ["O", 0.6839, 0.1981, 0.6774], ["O", 0.6519, 0.1804, 0.9174], ["O", 0.3697, 0.7304, 0.872], ["Si", 0.4813, 0.5231, 0.7165], ["O", 0.8386, 0.9678, 0.9181], ["O", 0.2016, 0.0001, 0.8681], ["O", 0.3115, 0.2113, 0.965], ["O", 0.85, 0.3948, 0.7126], ["O", 0.0205, 0.6302, 0.7384], ["O", 0.2523, 0.796, 0.6257], ["O", 0.5701, 0.5819, 0.6549], ["Si", 0.559, 0.1772, 0.6566], ["O", 0.2483, 0.5965, 0.8264], ["Si", 0.533, 0.2762, 0.8077], ["Si", 0.3388, 0.2327, 0.6895], ["Si", 0.2379, 0.9708, 0.7779], ["O", 0.8195, 0.1455, 0.7168], ["O", 0.8272, 0.7617, 0.67], ["Si", 0.9083, 0.6836, 0.9266], ["O", 0.2532, 0.0627, 0.6218], ["O", 0.4748, 0.505, 0.9629], ["O", 0.2015, 0.1631, 0.6688], ["O", 0.6111, 0.1784, 0.7315], ["O", 0.4676, 0.4568, 0.7471], ["O", 0.2314, 0.9985, 0.8111], ["O", 0.1037, 0.5487, 0.8731], ["Nb", 0.8018, 0.8031, 0.8261], ["Si", 0.8449, 0.898, 0.6535], ["O", 0.295, 0.163, 0.72], ["Si", 0.9124, 0.5563, 0.6525], ["Si", 0.9866, 0.9862, 0.9291], ["O", 0.4876, 0.1371, 0.8267], ["O", 0.4489, 0.9914, 0.8727], ["O", 0.6424, 0.5805, 0.7067], ["O", 0.0092, 0.4888, 0.9654]]}, "definitions": "The barrier for holes is the channel's valence edge less the insulator's, and that for electrons is the insulator's conduction edge less the channel's. By our own rule, the glass's valence edge passes over one filled level for every 20 anions, which in oxides usually puts it 0.2 to 0.7 eV under the highest, and with nitrogen can put it further. Its conduction edge passes over up to as many empty levels that are spread over fewer than ten atoms.", "run_times": ["r²SCAN and HSE06 on the channel's crystal (4 atoms): 11 s on 16 vCPUs (Intel Xeon).", "melt, quench and vibrations of the glass with PET-MAD, 6 runs (113 atoms): 2,603 to 3,051 s each on 4 vCPUs (AMD EPYC).", "r²SCAN relaxation of the glass in the DFT code, 6 runs (113 atoms): 96 to 999 s each on 16 vCPUs (AMD EPYC, Intel Xeon).", "levels of the glass in the DFT code, once with HSE06 and twice with dielectric-dependent PBE0, 6 runs (113 atoms): 192 to 512 s each on 16 vCPUs (AMD EPYC, Intel Xeon).", "melt and quench of the insulator on the channel with PET-MAD, 10 runs (296 atoms): 634 to 1,875 s each on 16 vCPUs (AMD EPYC, Intel Xeon).", "r²SCAN relaxation of the stack in the DFT code, 10 runs (386 atoms): 375 to 1,312 s each on 16 vCPUs (AMD EPYC, Intel Xeon)."]}